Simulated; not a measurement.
{"formula": "Sr2ZrWO6", "space_group": "P-1", "property": "a calculation that gave no result", "of": {"calculation": "magnetocrystalline anisotropy", "settings": {"functional": "r2SCAN", "self-consistent": false}}, "method": {"name": "magnetocrystalline anisotropy, for the crystal as relaxed in r²SCAN+U (U = 3 eV on W)", "program": "dft"}, "notes": ["The remaining notes are on the crystal's structure and ground state.", "The gap in r²SCAN+U may be too narrow, but a U on Mo or W can also open a gap in a crystal that is really a metal.", "The magnetic orders were compared without spin–orbit coupling, which is strong on W, and can change which is lowest.", "r²SCAN+U can choose the wrong magnetic order, or give one to a crystal that really has none."], "caution": "The crystal's structure or ground state is in some doubt; see the notes after the results.", "structure": {"cell": {"a": 5.68, "b": 5.681, "c": 5.748, "alpha": 119.2, "beta": 119.33, "gamma": 89.87}, "sites": [["Sr", "2i", 0.246, 0.7433, 0.4983], ["Zr", "1a", 0, 0, 0], ["W", "1e", 0.5, 0.5, 0], ["O", "2i", 0.2035, 0.304, 0.9978], ["O", "2i", 0.2258, 0.2708, 0.4983], ["O", "2i", 0.3234, 0.8132, 0.0381]], "relaxed_in": "r²SCAN+U (U = 3 eV on W)", "starting_structure": "a calculated one from the Alexandria database"}, "ground_state": {"method": "r²SCAN+U", "program": "dft", "energy_above_hull_meV_per_atom": 48, "magnetic_order": "antiferromagnetic"}, "notes_on_the_results": {"notes": ["The anisotropy is not settled, since r²SCAN loses the gap that the crystal has in its ground state; and since the spins' response to spin–orbit coupling could not be solved in second variation. The finest k-mesh has 168 points, with a smearing of 0.1 eV.", "The remaining notes are on the crystal's structure and ground state.", "The lowest calculated mixture of competing phases rests on the fitted energy of W, with which that metal's compounds are usually off by 0.1 eV for each of its atoms, and seldom by over 0.3. Alloys and other metal-rich compounds of W are left out in r²SCAN+U, and one of them might lower the mixture."]}, "run_times": {"this_calculation": ["r²SCAN single point with force-theorem magnetic anisotropy, stopped by an error (20 atoms, 32 k-points, spin-polarised): 36 s on 16 vCPUs (AMD EPYC).", "r²SCAN single point, 2 runs (20 atoms, spin-polarised): 23 s (32 k-points) and 79 s (168 k-points) on 16 vCPUs (AMD EPYC).", "pymatgen, Ewald sums of magnetic dipoles: 1 s on 4 vCPUs (AMD EPYC).", "Together these used 37 vCPU-minutes."]}}